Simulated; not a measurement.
{"material": "amorphous Hf₂Lu₂O₇ on 4H-SiC", "family": "amorphous insulators on GaN and silicon carbide", "design": {"channel": "4H-SiC", "host": "Hf", "guest": "Lu", "share": 0.5, "nitrogen": 0}, "what": "one periodic stack of amorphous Hf₂Lu₂O₇ and 4H-SiC(0001), with two interfaces", "formula": "Hf16Lu16C120H24O68Si120", "method": "Quenched from the melt with the learned potential PET-MAD, and partly relaxed in r²SCAN with the channel's inner planes held. The barriers use this stack's line-up, HSE06 edges for the channel, and dielectric-dependent PBE0 edges for the vibrating glass. The channel is two mirrored halves, whose backs are capped with hydrogen and face each other across a gap.", "check_against_measurements": {"summary": "Barriers for holes were compared with 18 photoemission values from three groups, mostly of simple oxides on GaN. A change of insulator within one group's values was 0.63 eV off, against 1.03 eV for predicting no change, but among the metal oxides alone it was hardly better than predicting no change. Barriers for electrons failed the same check (1.6 eV off, no better than no change), and oxynitrides, the interface's own dipole and the other properties are unchecked.", "properties": {"barrier for holes": {"bar": "missed, with an error in a change of 0.63 eV, where 0.5 was allowed and predicting no change gives 1.03", "least_change_taken_as_resolved": "0.65 eV"}}, "failed": {"barrier for electrons": "an error in a change of 1.63 eV, against a bar of 0.50 and 1.60 for predicting no change"}}, "known_limit": "Against 12 measured cases on GaN and SiC, ten of this method's conduction edges were within about 0.8 eV, as often high as low. MgO's was about 3 eV too low, and that of an oxide of Al and Ti 1.5 eV too high. So a change in the barrier for electrons between insulators was no better than predicting none.", "caveats": ["By our own rule, a cell is partly crystallised if its cations' strongest Bragg peak is over half a perfect crystal's. Glassy ones have 0.15 to 0.4 of it, and some lie between.", "The hybrid's gaps of these glasses can miss those of real films by about 2 eV either way. Silica's is 9.9 eV against a measured 8.9 (Afanas'ev and Stesmans, 2000), and MgO's barriers on GaN are 2.3 eV for holes and 0.1 for electrons, against a measured 1.2 and 2.8 (Supardan and colleagues, 2019)."], "against_photoemission": "This very pair wasn't compared. In the check's Al₂Hf₂O₇ on 4H-SiC, the insulator's conduction edge over the channel's valence edge is 0.24 eV below one group's measured value, and the barrier for holes is 1.01 eV above one group's measured value. In the check's HfO₂ on 4H-SiC, the insulator's conduction edge over the channel's valence edge is 0.23 eV above one group's measured value, and the barrier for holes is 0.57 eV above one group's measured value. This design may miss by another amount.", "quench_ps": 13.8, "partly_crystallised": false, "strongest_bragg_peak_of_the_cations": 0.272, "barriers_ev": {"electrons": 0.598, "holes": 2.293}, "r2scan_gap_at_one_k_point_ev": 3.096, "largest_force_left_ev_angstrom": 0.151, "structure_from_learned_potential": {"lattice_angstrom": [[9.228, 5.328, 0.0], [-9.228, 5.328, 0.0], [0.0, 0.0, 43.701]], "sites_fractional": [["Si", 0.0001, 0.5025, 0.6278], ["Si", 0.166, 0.8318, 0.6276], ["Si", 0.9998, 0.0025, 0.6274], ["Si", 0.1723, 0.3377, 0.6281], ["Si", 0.3358, 0.6692, 0.6266], ["Si", 0.3368, 0.1738, 0.6269], ["Si", 0.504, 0.5059, 0.6249], ["Si", 0.668, 0.8416, 0.6238], ["Si", 0.4965, 0.0008, 0.6273], ["Si", 0.6672, 0.3322, 0.6278], ["Si", 0.8292, 0.668, 0.6277], ["Si", 0.8359, 0.1685, 0.6281], ["C", 0.1669, 0.6673, 0.6129], ["C", 0.3305, 0.0024, 0.6133], ["C", 0.1682, 0.1698, 0.613], ["C", 0.3352, 0.5024, 0.6123], ["C", 0.4982, 0.8361, 0.6117], ["C", 0.5029, 0.3368, 0.6126], ["C", 0.6681, 0.6721, 0.6115], ["C", 0.8373, 0.0057, 0.6118], ["C", 0.6676, 0.1664, 0.6131], ["C", 0.8333, 0.5019, 0.6135], ["C", 0.9993, 0.8336, 0.6138], ["C", 0.003, 0.3365, 0.6142], ["Si", 0.1663, 0.6667, 0.5696], ["Si", 0.3325, 0.0004, 0.5697], ["Si", 0.1668, 0.1672, 0.5697], ["Si", 0.3332, 0.5002, 0.5692], ["Si", 0.4993, 0.8338, 0.569], ["Si", 0.5005, 0.3336, 0.5693], ["Si", 0.6672, 0.6674, 0.5688], ["Si", 0.8344, 0.0016, 0.5691], ["Si", 0.667, 0.1665, 0.5699], ["Si", 0.8334, 0.5003, 0.5699], ["Si", 0.9999, 0.8332, 0.57], ["Si", 0.0004, 0.3338, 0.5701], ["C", 0.1667, 0.5, 0.5552], ["C", 0.3333, 0.8333, 0.5552], ["C", 0.1667, 1.0, 0.5552], ["C", 0.3333, 0.3333, 0.5552], ["C", 0.5, 0.6667, 0.5552], ["C", 0.5, 0.1667, 0.5552], ["C", 0.6667, 0.5, 0.5552], ["C", 0.8333, 0.8333, 0.5552], ["C", 0.6667, 1.0, 0.5552], ["C", 0.8333, 0.3333, 0.5552], ["C", 0.0, 0.6667, 0.5552], ["C", 0.0, 0.1667, 0.5552], ["Si", 0.1667, 0.5, 0.5118], ["Si", 0.3333, 0.8333, 0.5118], ["Si", 0.1667, 1.0, 0.5118], ["Si", 0.3333, 0.3333, 0.5118], ["Si", 0.5, 0.6667, 0.5118], ["Si", 0.5, 0.1667, 0.5118], ["Si", 0.6667, 0.5, 0.5118], ["Si", 0.8333, 0.8333, 0.5118], ["Si", 0.6667, 1.0, 0.5118], ["Si", 0.8333, 0.3333, 0.5118], ["Si", 0.0, 0.6667, 0.5118], ["Si", 0.0, 0.1667, 0.5118], ["C", 0.1667, 0.6667, 0.4974], ["C", 0.3333, 0.0, 0.4974], ["C", 0.1667, 0.1667, 0.4974], ["C", 0.3333, 0.5, 0.4974], ["C", 0.5, 0.8333, 0.4974], ["C", 0.5, 0.3333, 0.4974], ["C", 0.6667, 0.6667, 0.4974], ["C", 0.8333, 0.0, 0.4974], ["C", 0.6667, 0.1667, 0.4974], ["C", 0.8333, 0.5, 0.4974], ["C", 0.0, 0.8333, 0.4974], ["C", 0.0, 0.3333, 0.4974], ["Si", 0.1667, 0.6667, 0.4542], ["Si", 0.3333, 0.0, 0.4542], ["Si", 0.1667, 0.1667, 0.4542], ["Si", 0.3333, 0.5, 0.4542], ["Si", 0.5, 0.8333, 0.4542], ["Si", 0.5, 0.3333, 0.4542], ["Si", 0.6667, 0.6667, 0.4542], ["Si", 0.8333, 0.0, 0.4542], ["Si", 0.6667, 0.1667, 0.4542], ["Si", 0.8333, 0.5, 0.4542], ["Si", 0.0, 0.8333, 0.4542], ["Si", 0.0, 0.3333, 0.4542], ["C", 1.0, 0.5, 0.44], ["C", 0.1667, 0.8333, 0.44], ["C", 0.0, 0.0, 0.44], ["C", 0.1667, 0.3333, 0.44], ["C", 0.3333, 0.6667, 0.44], ["C", 0.3333, 0.1667, 0.44], ["C", 0.5, 0.5, 0.44], ["C", 0.6667, 0.8333, 0.44], ["C", 0.5, 1.0, 0.44], ["C", 0.6667, 0.3333, 0.44], ["C", 0.8333, 0.6667, 0.44], ["C", 0.8333, 0.1667, 0.44], ["Si", 1.0, 0.5, 0.3966], ["Si", 0.1667, 0.8333, 0.3966], ["Si", 0.0, 0.0, 0.3966], ["Si", 0.1667, 0.3333, 0.3966], ["Si", 0.3333, 0.6667, 0.3966], ["Si", 0.3333, 0.1667, 0.3966], ["Si", 0.5, 0.5, 0.3966], ["Si", 0.6667, 0.8333, 0.3966], ["Si", 0.5, 1.0, 0.3966], ["Si", 0.6667, 0.3333, 0.3966], ["Si", 0.8333, 0.6667, 0.3966], ["Si", 0.8333, 0.1667, 0.3966], ["C", 0.1667, 0.6667, 0.3822], ["C", 0.3333, 0.0, 0.3822], ["C", 0.1667, 0.1667, 0.3822], ["C", 0.3333, 0.5, 0.3822], ["C", 0.5, 0.8333, 0.3822], ["C", 0.5, 0.3333, 0.3822], ["C", 0.6667, 0.6667, 0.3822], ["C", 0.8333, 0.0, 0.3822], ["C", 0.6667, 0.1667, 0.3822], ["C", 0.8333, 0.5, 0.3822], ["C", 0.0, 0.8333, 0.3822], ["C", 0.0, 0.3333, 0.3822], ["H", 0.1667, 0.6667, 0.3577], ["H", 0.3333, 0.0, 0.3577], ["H", 0.1667, 0.1667, 0.3577], ["H", 0.3333, 0.5, 0.3577], ["H", 0.5, 0.8333, 0.3577], ["H", 0.5, 0.3333, 0.3577], ["H", 0.6667, 0.6667, 0.3577], ["H", 0.8333, 0.0, 0.3577], ["H", 0.6667, 0.1667, 0.3577], ["H", 0.8333, 0.5, 0.3577], ["H", 0.0, 0.8333, 0.3577], ["H", 0.0, 0.3333, 0.3577], ["Si", 0.0021, 0.5, 0.0017], ["Si", 0.1659, 0.8349, 0.9992], ["Si", 0.0006, 0.0004, 0.0017], ["Si", 0.1648, 0.3307, 0.001], ["Si", 0.3357, 0.666, 0.9986], ["Si", 0.3334, 0.1689, 0.0028], ["Si", 0.4997, 0.497, 0.9999], ["Si", 0.6719, 0.8335, 0.9986], ["Si", 0.5015, 0.0036, 0.9978], ["Si", 0.668, 0.336, 0.0025], ["Si", 0.8342, 0.6623, 0.0005], ["Si", 0.8301, 0.166, 0.998], ["C", 0.1698, 0.6685, 0.0137], ["C", 0.3344, 0.0002, 0.014], ["C", 0.1655, 0.166, 0.016], ["C", 0.3337, 0.4993, 0.0141], ["C", 0.5029, 0.8351, 0.0122], ["C", 0.5009, 0.3344, 0.0158], ["C", 0.6673, 0.665, 0.0138], ["C", 0.8332, 0.0014, 0.0138], ["C", 0.6661, 0.1665, 0.014], ["C", 0.8363, 0.5001, 0.0159], ["C", 0.9987, 0.8318, 0.0145], ["C", 0.9976, 0.3308, 0.0142], ["Si", 0.1677, 0.6673, 0.0573], ["Si", 0.3338, 0.9996, 0.0574], ["Si", 0.1663, 0.1666, 0.0584], ["Si", 0.3336, 0.5002, 0.0574], ["Si", 0.5005, 0.8338, 0.0566], ["Si", 0.5001, 0.3338, 0.0584], ["Si", 0.6667, 0.6666, 0.0573], ["Si", 0.8329, 0.0003, 0.0573], ["Si", 0.6664, 0.166, 0.0574], ["Si", 0.834, 0.5003, 0.0584], ["Si", 0.9997, 0.8329, 0.0577], ["Si", 0.9991, 0.3324, 0.0576], ["C", 0.1667, 0.5, 0.0719], ["C", 0.3333, 0.8333, 0.0719], ["C", 0.1667, 1.0, 0.0719], ["C", 0.3333, 0.3333, 0.0719], ["C", 0.5, 0.6667, 0.0719], ["C", 0.5, 0.1667, 0.0719], ["C", 0.6667, 0.5, 0.0719], ["C", 0.8333, 0.8333, 0.0719], ["C", 0.6667, 1.0, 0.0719], ["C", 0.8333, 0.3333, 0.0719], ["C", 0.0, 0.6667, 0.0719], ["C", 0.0, 0.1667, 0.0719], ["Si", 0.1667, 0.5, 0.1152], ["Si", 0.3333, 0.8333, 0.1152], ["Si", 0.1667, 1.0, 0.1152], ["Si", 0.3333, 0.3333, 0.1152], ["Si", 0.5, 0.6667, 0.1152], ["Si", 0.5, 0.1667, 0.1152], ["Si", 0.6667, 0.5, 0.1152], ["Si", 0.8333, 0.8333, 0.1152], ["Si", 0.6667, 1.0, 0.1152], ["Si", 0.8333, 0.3333, 0.1152], ["Si", 0.0, 0.6667, 0.1152], ["Si", 0.0, 0.1667, 0.1152], ["C", 0.1667, 0.6667, 0.1297], ["C", 0.3333, 0.0, 0.1297], ["C", 0.1667, 0.1667, 0.1297], ["C", 0.3333, 0.5, 0.1297], ["C", 0.5, 0.8333, 0.1297], ["C", 0.5, 0.3333, 0.1297], ["C", 0.6667, 0.6667, 0.1297], ["C", 0.8333, 0.0, 0.1297], ["C", 0.6667, 0.1667, 0.1297], ["C", 0.8333, 0.5, 0.1297], ["C", 0.0, 0.8333, 0.1297], ["C", 0.0, 0.3333, 0.1297], ["Si", 0.1667, 0.6667, 0.1729], ["Si", 0.3333, 0.0, 0.1729], ["Si", 0.1667, 0.1667, 0.1729], ["Si", 0.3333, 0.5, 0.1729], ["Si", 0.5, 0.8333, 0.1729], ["Si", 0.5, 0.3333, 0.1729], ["Si", 0.6667, 0.6667, 0.1729], ["Si", 0.8333, 0.0, 0.1729], ["Si", 0.6667, 0.1667, 0.1729], ["Si", 0.8333, 0.5, 0.1729], ["Si", 0.0, 0.8333, 0.1729], ["Si", 0.0, 0.3333, 0.1729], ["C", 1.0, 0.5, 0.1871], ["C", 0.1667, 0.8333, 0.1871], ["C", 0.0, 0.0, 0.1871], ["C", 0.1667, 0.3333, 0.1871], ["C", 0.3333, 0.6667, 0.1871], ["C", 0.3333, 0.1667, 0.1871], ["C", 0.5, 0.5, 0.1871], ["C", 0.6667, 0.8333, 0.1871], ["C", 0.5, 1.0, 0.1871], ["C", 0.6667, 0.3333, 0.1871], ["C", 0.8333, 0.6667, 0.1871], ["C", 0.8333, 0.1667, 0.1871], ["Si", 1.0, 0.5, 0.2305], ["Si", 0.1667, 0.8333, 0.2305], ["Si", 0.0, 0.0, 0.2305], ["Si", 0.1667, 0.3333, 0.2305], ["Si", 0.3333, 0.6667, 0.2305], ["Si", 0.3333, 0.1667, 0.2305], ["Si", 0.5, 0.5, 0.2305], ["Si", 0.6667, 0.8333, 0.2305], ["Si", 0.5, 1.0, 0.2305], ["Si", 0.6667, 0.3333, 0.2305], ["Si", 0.8333, 0.6667, 0.2305], ["Si", 0.8333, 0.1667, 0.2305], ["C", 0.1667, 0.6667, 0.2449], ["C", 0.3333, 0.0, 0.2449], ["C", 0.1667, 0.1667, 0.2449], ["C", 0.3333, 0.5, 0.2449], ["C", 0.5, 0.8333, 0.2449], ["C", 0.5, 0.3333, 0.2449], ["C", 0.6667, 0.6667, 0.2449], ["C", 0.8333, 0.0, 0.2449], ["C", 0.6667, 0.1667, 0.2449], ["C", 0.8333, 0.5, 0.2449], ["C", 0.0, 0.8333, 0.2449], ["C", 0.0, 0.3333, 0.2449], ["H", 0.1667, 0.6667, 0.2694], ["H", 0.3333, 0.0, 0.2694], ["H", 0.1667, 0.1667, 0.2694], ["H", 0.3333, 0.5, 0.2694], ["H", 0.5, 0.8333, 0.2694], ["H", 0.5, 0.3333, 0.2694], ["H", 0.6667, 0.6667, 0.2694], ["H", 0.8333, 0.0, 0.2694], ["H", 0.6667, 0.1667, 0.2694], ["H", 0.8333, 0.5, 0.2694], ["H", 0.0, 0.8333, 0.2694], ["H", 0.0, 0.3333, 0.2694], ["Lu", 0.4628, 0.2031, 0.7697], ["O", 0.8245, 0.5989, 0.8426], ["O", 0.6678, 0.3271, 0.6647], ["O", 0.1664, 0.8235, 0.666], ["O", 0.687, 0.8282, 0.9609], ["O", 0.5038, 0.0137, 0.9597], ["O", 0.51, 0.5173, 0.6628], ["Lu", 0.0955, 0.098, 0.76], ["O", 0.9768, 0.4575, 0.9042], ["O", 0.0007, 0.5096, 0.6662], ["O", 0.2505, 0.0672, 0.7891], ["O", 0.1743, 0.7837, 0.8479], ["Lu", 0.7728, 0.8999, 0.8082], ["O", 0.8683, 0.6336, 0.9037], ["Hf", 0.0097, 0.6193, 0.8728], ["O", 0.671, 0.2831, 0.7915], ["Hf", 0.5079, 0.8505, 0.7555], ["O", 0.2206, 0.4337, 0.7862], ["O", 0.7657, 0.5643, 0.7736], ["O", 0.5523, 0.0682, 0.7432], ["Hf", 0.6845, 0.097, 0.9221], ["O", 0.4995, 0.9355, 0.9003], ["O", 0.5844, 0.7018, 0.7744], ["Lu", 0.5225, 0.6579, 0.9321], ["O", 0.1564, 0.3208, 0.9638], ["O", 0.9697, 0.468, 0.8404], ["Lu", 0.1641, 0.4947, 0.9305], ["O", 0.5257, 0.4775, 0.899], ["O", 0.6705, 0.856, 0.6608], ["Hf", 0.8415, 0.4807, 0.8056], ["O", 0.1634, 0.8423, 0.9623], ["Lu", 0.1647, 0.0036, 0.6889], ["O", 0.9002, 0.1217, 0.8254], ["Lu", 0.8159, 0.4816, 0.6948], ["O", 0.3422, 0.1911, 0.6653], ["O", 0.7619, 0.662, 0.7214], ["Lu", 0.1609, 0.5821, 0.7636], ["O", 0.9355, 0.156, 0.7473], ["Hf", 0.967, 0.077, 0.8671], ["O", 0.1562, 0.2491, 0.852], ["Lu", 0.0957, 0.8817, 0.8164], ["O", 0.455, 0.4036, 0.7835], ["O", 0.0357, 0.686, 0.7873], ["O", 0.1949, 0.3194, 0.9092], ["Hf", 0.3289, 0.4217, 0.8729], ["O", 0.8046, 0.2841, 0.7194], ["O", 0.0834, 0.9288, 0.7319], ["Lu", 0.8741, 0.8233, 0.9314], ["O", 0.0017, 0.4984, 0.9637], ["O", 0.4684, 0.5607, 0.7167], ["Hf", 0.5842, 0.5332, 0.7518], ["O", 0.838, 0.6477, 0.9628], ["O", 0.0306, 0.0026, 0.9048], ["Lu", 0.0128, 0.2709, 0.7026], ["O", 0.1921, 0.21, 0.7171], ["O", 0.3135, 0.7691, 0.7309], ["O", 0.7018, 0.7639, 0.9003], ["O", 0.6736, 0.355, 0.9654], ["Hf", 0.8443, 0.4765, 0.9344], ["Hf", 0.3675, 0.3602, 0.6948], ["Hf", 0.9428, 0.7378, 0.7507], ["O", 0.5003, 0.4893, 0.9621], ["O", 0.6032, 0.7452, 0.8382], ["O", 0.339, 0.6567, 0.9608], ["O", 0.4847, 0.9984, 0.6641], ["O", 0.9389, 0.8888, 0.7818], ["O", 0.3311, 0.1851, 0.9658], ["Hf", 0.4185, 0.5658, 0.8062], ["O", 0.8043, 0.6604, 0.6652], ["Hf", 0.6437, 0.7071, 0.6904], ["Hf", 0.7768, 0.1971, 0.7628], ["O", 0.9288, 0.8965, 0.845], ["O", 0.1905, 0.3439, 0.6658], ["Lu", 0.6473, 0.0643, 0.6949], ["O", 0.946, 0.391, 0.7819], ["O", 0.3216, 0.1242, 0.9123], ["O", 0.0024, 0.0046, 0.6647], ["O", 0.2797, 0.5428, 0.8433], ["Hf", 0.1655, 0.1538, 0.9351], ["Hf", 0.1921, 0.6622, 0.6944], ["O", 0.3637, 0.7219, 0.7893], ["O", 0.4895, 0.4754, 0.8418], ["Lu", 0.3162, 0.9247, 0.9272], ["Lu", 0.5042, 0.3126, 0.9314], ["O", 0.8129, 0.1605, 0.9606], ["O", 0.0061, 0.0045, 0.964], ["O", 0.5058, 0.3373, 0.7266], ["O", 0.1484, 0.4829, 0.7185], ["O", 0.333, 0.668, 0.6639], ["O", 0.6274, 0.863, 0.7178], ["Lu", 0.064, 0.3494, 0.8216], ["Lu", 0.3588, 0.7616, 0.868], ["O", 0.0108, 0.633, 0.7229], ["O", 0.6731, 0.9949, 0.7827], ["O", 0.3564, 0.5981, 0.8986], ["O", 0.6822, 0.281, 0.9132], ["O", 0.8415, 0.1671, 0.666], ["Hf", 0.6733, 0.6328, 0.8645], ["O", 0.1948, 0.7199, 0.9023], ["O", 0.8259, 0.098, 0.8936]]}, "structure_after_r2scan": {"lattice_angstrom": [[9.228, 5.328, 0.0], [-9.228, 5.328, 0.0], [0.0, 0.0, 43.701]], "sites_fractional": [["Si", 0.9999, 0.501, 0.6276], ["Si", 0.166, 0.8301, 0.6276], ["Si", 0.9985, 0.0007, 0.627], ["Si", 0.1714, 0.3355, 0.6279], ["Si", 0.3354, 0.6676, 0.6265], ["Si", 0.3361, 0.1713, 0.6265], ["Si", 0.5028, 0.5037, 0.6246], ["Si", 0.6672, 0.8394, 0.6242], ["Si", 0.4973, 0.9999, 0.6272], ["Si", 0.6664, 0.3314, 0.6275], ["Si", 0.8289, 0.6663, 0.6276], ["Si", 0.8351, 0.1668, 0.6278], ["C", 0.1668, 0.666, 0.6129], ["C", 0.331, 0.0008, 0.6134], ["C", 0.1673, 0.1678, 0.6129], ["C", 0.3345, 0.5009, 0.6122], ["C", 0.4983, 0.8348, 0.6118], ["C", 0.5021, 0.3353, 0.6124], ["C", 0.6673, 0.6705, 0.6115], ["C", 0.8357, 0.0034, 0.6118], ["C", 0.6672, 0.1657, 0.6131], ["C", 0.8333, 0.5009, 0.6133], ["C", 0.9992, 0.8322, 0.6138], ["C", 0.0024, 0.3349, 0.6141], ["Si", 0.1664, 0.6665, 0.5696], ["Si", 0.3325, 1.0, 0.5698], ["Si", 0.1667, 0.1668, 0.5697], ["Si", 0.3331, 0.4999, 0.5693], ["Si", 0.4993, 0.8336, 0.5691], ["Si", 0.5003, 0.3333, 0.5693], ["Si", 0.667, 0.6673, 0.5689], ["Si", 0.8341, 0.0011, 0.5691], ["Si", 0.6669, 0.1662, 0.5699], ["Si", 0.8335, 0.5001, 0.5699], ["Si", 0.9998, 0.8328, 0.57], ["Si", 0.0004, 0.3335, 0.5701], ["C", 0.1667, 0.5, 0.5552], ["C", 0.3333, 0.8333, 0.5552], ["C", 0.1667, 1.0, 0.5552], ["C", 0.3333, 0.3333, 0.5552], ["C", 0.5, 0.6667, 0.5552], ["C", 0.5, 0.1667, 0.5552], ["C", 0.6667, 0.5, 0.5552], ["C", 0.8333, 0.8333, 0.5552], ["C", 0.6667, 1.0, 0.5552], ["C", 0.8333, 0.3333, 0.5552], ["C", 0.0, 0.6667, 0.5552], ["C", 0.0, 0.1667, 0.5552], ["Si", 0.1667, 0.5, 0.5118], ["Si", 0.3333, 0.8333, 0.5118], ["Si", 0.1667, 1.0, 0.5118], ["Si", 0.3333, 0.3333, 0.5118], ["Si", 0.5, 0.6667, 0.5118], ["Si", 0.5, 0.1667, 0.5118], ["Si", 0.6667, 0.5, 0.5118], ["Si", 0.8333, 0.8333, 0.5118], ["Si", 0.6667, 1.0, 0.5118], ["Si", 0.8333, 0.3333, 0.5118], ["Si", 0.0, 0.6667, 0.5118], ["Si", 0.0, 0.1667, 0.5118], ["C", 0.1667, 0.6667, 0.4974], ["C", 0.3333, 0.0, 0.4974], ["C", 0.1667, 0.1667, 0.4974], ["C", 0.3333, 0.5, 0.4974], ["C", 0.5, 0.8333, 0.4974], ["C", 0.5, 0.3333, 0.4974], ["C", 0.6667, 0.6667, 0.4974], ["C", 0.8333, 0.0, 0.4974], ["C", 0.6667, 0.1667, 0.4974], ["C", 0.8333, 0.5, 0.4974], ["C", 0.0, 0.8333, 0.4974], ["C", 0.0, 0.3333, 0.4974], ["Si", 0.1667, 0.6667, 0.4542], ["Si", 0.3333, 0.0, 0.4542], ["Si", 0.1667, 0.1667, 0.4542], ["Si", 0.3333, 0.5, 0.4542], ["Si", 0.5, 0.8333, 0.4542], ["Si", 0.5, 0.3333, 0.4542], ["Si", 0.6667, 0.6667, 0.4542], ["Si", 0.8333, 0.0, 0.4542], ["Si", 0.6667, 0.1667, 0.4542], ["Si", 0.8333, 0.5, 0.4542], ["Si", 0.0, 0.8333, 0.4542], ["Si", 0.0, 0.3333, 0.4542], ["C", 1.0, 0.5, 0.44], ["C", 0.1667, 0.8333, 0.44], ["C", 0.0, 0.0, 0.44], ["C", 0.1667, 0.3333, 0.44], ["C", 0.3333, 0.6667, 0.44], ["C", 0.3333, 0.1667, 0.44], ["C", 0.5, 0.5, 0.44], ["C", 0.6667, 0.8333, 0.44], ["C", 0.5, 1.0, 0.44], ["C", 0.6667, 0.3333, 0.44], ["C", 0.8333, 0.6667, 0.44], ["C", 0.8333, 0.1667, 0.44], ["Si", 1.0, 0.5, 0.3966], ["Si", 0.1667, 0.8333, 0.3966], ["Si", 0.0, 0.0, 0.3966], ["Si", 0.1667, 0.3333, 0.3966], ["Si", 0.3333, 0.6667, 0.3966], ["Si", 0.3333, 0.1667, 0.3966], ["Si", 0.5, 0.5, 0.3966], ["Si", 0.6667, 0.8333, 0.3966], ["Si", 0.5, 1.0, 0.3966], ["Si", 0.6667, 0.3333, 0.3966], ["Si", 0.8333, 0.6667, 0.3966], ["Si", 0.8333, 0.1667, 0.3966], ["C", 0.1667, 0.6667, 0.3822], ["C", 0.3333, 0.0, 0.3822], ["C", 0.1667, 0.1667, 0.3822], ["C", 0.3333, 0.5, 0.3822], ["C", 0.5, 0.8333, 0.3822], ["C", 0.5, 0.3333, 0.3822], ["C", 0.6667, 0.6667, 0.3822], ["C", 0.8333, 0.0, 0.3822], ["C", 0.6667, 0.1667, 0.3822], ["C", 0.8333, 0.5, 0.3822], ["C", 0.0, 0.8333, 0.3822], ["C", 0.0, 0.3333, 0.3822], ["H", 0.1667, 0.6667, 0.3577], ["H", 0.3333, 0.0, 0.3577], ["H", 0.1667, 0.1667, 0.3577], ["H", 0.3333, 0.5, 0.3577], ["H", 0.5, 0.8333, 0.3577], ["H", 0.5, 0.3333, 0.3577], ["H", 0.6667, 0.6667, 0.3577], ["H", 0.8333, 0.0, 0.3577], ["H", 0.6667, 0.1667, 0.3577], ["H", 0.8333, 0.5, 0.3577], ["H", 0.0, 0.8333, 0.3577], ["H", 0.0, 0.3333, 0.3577], ["Si", 0.0007, 0.4984, 0.0017], ["Si", 0.1646, 0.8334, 0.9993], ["Si", 0.9987, 0.9986, 0.0017], ["Si", 0.1633, 0.3288, 0.0009], ["Si", 0.3337, 0.664, 0.9987], ["Si", 0.3316, 0.167, 0.0028], ["Si", 0.4986, 0.495, 0.0001], ["Si", 0.67, 0.8316, 0.9986], ["Si", 0.4999, 0.002, 0.998], ["Si", 0.6669, 0.3345, 0.0026], ["Si", 0.8333, 0.661, 0.0006], ["Si", 0.8285, 0.1641, 0.9981], ["C", 0.1683, 0.667, 0.0136], ["C", 0.3332, 0.9989, 0.014], ["C", 0.1642, 0.1645, 0.0159], ["C", 0.3324, 0.4976, 0.014], ["C", 0.5014, 0.8334, 0.012], ["C", 0.4997, 0.3324, 0.0158], ["C", 0.6664, 0.6638, 0.0138], ["C", 0.8317, 0.9996, 0.0138], ["C", 0.6649, 0.1653, 0.0141], ["C", 0.8353, 0.4988, 0.0158], ["C", 0.9978, 0.8307, 0.0145], ["C", 0.9967, 0.3297, 0.0142], ["Si", 0.1674, 0.667, 0.0572], ["Si", 0.3336, 0.9994, 0.0574], ["Si", 0.1659, 0.1663, 0.0583], ["Si", 0.3332, 0.4997, 0.0573], ["Si", 0.5003, 0.8335, 0.0565], ["Si", 0.4999, 0.3334, 0.0583], ["Si", 0.6665, 0.6662, 0.0573], ["Si", 0.8326, 0.0, 0.0572], ["Si", 0.6662, 0.1658, 0.0574], ["Si", 0.8339, 0.5, 0.0583], ["Si", 0.9995, 0.8326, 0.0576], ["Si", 0.9988, 0.332, 0.0575], ["C", 0.1667, 0.5, 0.0719], ["C", 0.3333, 0.8333, 0.0719], ["C", 0.1667, 1.0, 0.0719], ["C", 0.3333, 0.3333, 0.0719], ["C", 0.5, 0.6667, 0.0719], ["C", 0.5, 0.1667, 0.0719], ["C", 0.6667, 0.5, 0.0719], ["C", 0.8333, 0.8333, 0.0719], ["C", 0.6667, 1.0, 0.0719], ["C", 0.8333, 0.3333, 0.0719], ["C", 0.0, 0.6667, 0.0719], ["C", 0.0, 0.1667, 0.0719], ["Si", 0.1667, 0.5, 0.1152], ["Si", 0.3333, 0.8333, 0.1152], ["Si", 0.1667, 1.0, 0.1152], ["Si", 0.3333, 0.3333, 0.1152], ["Si", 0.5, 0.6667, 0.1152], ["Si", 0.5, 0.1667, 0.1152], ["Si", 0.6667, 0.5, 0.1152], ["Si", 0.8333, 0.8333, 0.1152], ["Si", 0.6667, 1.0, 0.1152], ["Si", 0.8333, 0.3333, 0.1152], ["Si", 0.0, 0.6667, 0.1152], ["Si", 0.0, 0.1667, 0.1152], ["C", 0.1667, 0.6667, 0.1297], ["C", 0.3333, 0.0, 0.1297], ["C", 0.1667, 0.1667, 0.1297], ["C", 0.3333, 0.5, 0.1297], ["C", 0.5, 0.8333, 0.1297], ["C", 0.5, 0.3333, 0.1297], ["C", 0.6667, 0.6667, 0.1297], ["C", 0.8333, 0.0, 0.1297], ["C", 0.6667, 0.1667, 0.1297], ["C", 0.8333, 0.5, 0.1297], ["C", 0.0, 0.8333, 0.1297], ["C", 0.0, 0.3333, 0.1297], ["Si", 0.1667, 0.6667, 0.1729], ["Si", 0.3333, 0.0, 0.1729], ["Si", 0.1667, 0.1667, 0.1729], ["Si", 0.3333, 0.5, 0.1729], ["Si", 0.5, 0.8333, 0.1729], ["Si", 0.5, 0.3333, 0.1729], ["Si", 0.6667, 0.6667, 0.1729], ["Si", 0.8333, 0.0, 0.1729], ["Si", 0.6667, 0.1667, 0.1729], ["Si", 0.8333, 0.5, 0.1729], ["Si", 0.0, 0.8333, 0.1729], ["Si", 0.0, 0.3333, 0.1729], ["C", 1.0, 0.5, 0.1871], ["C", 0.1667, 0.8333, 0.1871], ["C", 0.0, 0.0, 0.1871], ["C", 0.1667, 0.3333, 0.1871], ["C", 0.3333, 0.6667, 0.1871], ["C", 0.3333, 0.1667, 0.1871], ["C", 0.5, 0.5, 0.1871], ["C", 0.6667, 0.8333, 0.1871], ["C", 0.5, 1.0, 0.1871], ["C", 0.6667, 0.3333, 0.1871], ["C", 0.8333, 0.6667, 0.1871], ["C", 0.8333, 0.1667, 0.1871], ["Si", 1.0, 0.5, 0.2305], ["Si", 0.1667, 0.8333, 0.2305], ["Si", 0.0, 0.0, 0.2305], ["Si", 0.1667, 0.3333, 0.2305], ["Si", 0.3333, 0.6667, 0.2305], ["Si", 0.3333, 0.1667, 0.2305], ["Si", 0.5, 0.5, 0.2305], ["Si", 0.6667, 0.8333, 0.2305], ["Si", 0.5, 1.0, 0.2305], ["Si", 0.6667, 0.3333, 0.2305], ["Si", 0.8333, 0.6667, 0.2305], ["Si", 0.8333, 0.1667, 0.2305], ["C", 0.1667, 0.6667, 0.2449], ["C", 0.3333, 0.0, 0.2449], ["C", 0.1667, 0.1667, 0.2449], ["C", 0.3333, 0.5, 0.2449], ["C", 0.5, 0.8333, 0.2449], ["C", 0.5, 0.3333, 0.2449], ["C", 0.6667, 0.6667, 0.2449], ["C", 0.8333, 0.0, 0.2449], ["C", 0.6667, 0.1667, 0.2449], ["C", 0.8333, 0.5, 0.2449], ["C", 0.0, 0.8333, 0.2449], ["C", 0.0, 0.3333, 0.2449], ["H", 0.1667, 0.6667, 0.2694], ["H", 0.3333, 0.0, 0.2694], ["H", 0.1667, 0.1667, 0.2694], ["H", 0.3333, 0.5, 0.2694], ["H", 0.5, 0.8333, 0.2694], ["H", 0.5, 0.3333, 0.2694], ["H", 0.6667, 0.6667, 0.2694], ["H", 0.8333, 0.0, 0.2694], ["H", 0.6667, 0.1667, 0.2694], ["H", 0.8333, 0.5, 0.2694], ["H", 0.0, 0.8333, 0.2694], ["H", 0.0, 0.3333, 0.2694], ["Lu", 0.4631, 0.1946, 0.7695], ["O", 0.8187, 0.5863, 0.8426], ["O", 0.6669, 0.3282, 0.6644], ["O", 0.1662, 0.8213, 0.666], ["O", 0.6829, 0.8242, 0.9608], ["O", 0.5008, 0.0114, 0.9598], ["O", 0.5081, 0.5121, 0.6626], ["Lu", 0.0935, 0.0919, 0.7598], ["O", 0.9721, 0.4526, 0.9042], ["O", 0.0008, 0.507, 0.666], ["O", 0.2502, 0.0584, 0.7881], ["O", 0.1707, 0.7735, 0.8475], ["Lu", 0.773, 0.8912, 0.8091], ["O", 0.862, 0.6279, 0.9031], ["Hf", 0.0033, 0.6104, 0.8727], ["O", 0.6707, 0.2744, 0.7915], ["Hf", 0.5088, 0.8418, 0.7559], ["O", 0.2199, 0.4249, 0.7862], ["O", 0.7644, 0.5549, 0.7733], ["O", 0.5534, 0.0594, 0.7432], ["Hf", 0.6823, 0.0908, 0.9223], ["O", 0.4968, 0.9271, 0.9006], ["O", 0.5827, 0.6912, 0.7745], ["Lu", 0.5159, 0.6511, 0.9327], ["O", 0.1544, 0.3171, 0.9636], ["O", 0.9682, 0.4598, 0.8403], ["Lu", 0.1578, 0.486, 0.931], ["O", 0.518, 0.4662, 0.8998], ["O", 0.6685, 0.851, 0.6614], ["Hf", 0.8401, 0.4723, 0.8054], ["O", 0.1623, 0.8402, 0.9623], ["Lu", 0.1605, 0.9997, 0.6884], ["O", 0.8967, 0.114, 0.8263], ["Lu", 0.817, 0.4757, 0.6946], ["O", 0.3398, 0.1856, 0.6649], ["O", 0.7604, 0.6523, 0.7214], ["Lu", 0.1615, 0.5756, 0.7636], ["O", 0.9337, 0.1483, 0.7464], ["Hf", 0.9686, 0.0715, 0.8678], ["O", 0.1569, 0.2386, 0.8512], ["Lu", 0.0973, 0.8757, 0.8161], ["O", 0.4548, 0.394, 0.7838], ["O", 0.0351, 0.6786, 0.787], ["O", 0.1785, 0.306, 0.9081], ["Hf", 0.3237, 0.4106, 0.8734], ["O", 0.8036, 0.2766, 0.7189], ["O", 0.0755, 0.922, 0.7312], ["Lu", 0.8674, 0.8186, 0.9318], ["O", 0.9989, 0.495, 0.9636], ["O", 0.4687, 0.5529, 0.7166], ["Hf", 0.5823, 0.5235, 0.7517], ["O", 0.8381, 0.6462, 0.9627], ["O", 0.0286, 0.9932, 0.905], ["Lu", 0.0126, 0.2667, 0.702], ["O", 0.1908, 0.2045, 0.7169], ["O", 0.3149, 0.7635, 0.7311], ["O", 0.6934, 0.7535, 0.9005], ["O", 0.6725, 0.3529, 0.9655], ["Hf", 0.8413, 0.4736, 0.9347], ["Hf", 0.367, 0.3537, 0.6943], ["Hf", 0.9405, 0.73, 0.7506], ["O", 0.4992, 0.4854, 0.9623], ["O", 0.6034, 0.7323, 0.8381], ["O", 0.3352, 0.6528, 0.9607], ["O", 0.4882, 0.9965, 0.6641], ["O", 0.938, 0.8814, 0.782], ["O", 0.3277, 0.1813, 0.9657], ["Hf", 0.4183, 0.5546, 0.8066], ["O", 0.8038, 0.6565, 0.665], ["Hf", 0.6438, 0.6987, 0.6901], ["Hf", 0.7766, 0.1898, 0.7623], ["O", 0.9339, 0.893, 0.845], ["O", 0.1887, 0.3397, 0.6656], ["Lu", 0.6479, 0.0493, 0.6948], ["O", 0.9457, 0.3833, 0.7816], ["O", 0.3184, 0.119, 0.9121], ["O", 0.9999, 0.0024, 0.6644], ["O", 0.277, 0.5323, 0.8434], ["Hf", 0.1608, 0.1475, 0.9353], ["Hf", 0.1924, 0.659, 0.6946], ["O", 0.3646, 0.7137, 0.7895], ["O", 0.4849, 0.4624, 0.8425], ["Lu", 0.3139, 0.9196, 0.9273], ["Lu", 0.501, 0.3044, 0.932], ["O", 0.8101, 0.1573, 0.9606], ["O", 0.0022, 0.0004, 0.964], ["O", 0.5009, 0.3263, 0.7266], ["O", 0.1468, 0.4778, 0.7182], ["O", 0.332, 0.6651, 0.6639], ["O", 0.627, 0.8517, 0.7184], ["Lu", 0.0623, 0.341, 0.8217], ["Lu", 0.3533, 0.7517, 0.8685], ["O", 0.0123, 0.6292, 0.7229], ["O", 0.6768, 0.9875, 0.7825], ["O", 0.349, 0.5869, 0.899], ["O", 0.6784, 0.274, 0.9134], ["O", 0.8405, 0.1644, 0.6656], ["Hf", 0.668, 0.6185, 0.8657], ["O", 0.1903, 0.7135, 0.9024], ["O", 0.8261, 0.0906, 0.8944]]}, "definitions": "The barrier for holes is the channel's valence edge less the insulator's, and that for electrons is the insulator's conduction edge less the channel's. By our own rule, the glass's valence edge passes over one filled level for every 20 anions, which in oxides usually puts it 0.2 to 0.7 eV under the highest, and with nitrogen can put it further. Its conduction edge passes over up to as many empty levels that are spread over fewer than ten atoms.", "run_times": ["r²SCAN and HSE06 on the channel's crystal (8 atoms): 8 s on 16 vCPUs (Intel Xeon).", "melt, quench and vibrations of the glass with PET-MAD, 6 runs (99 atoms): 1,200 to 2,535 s each on 4 vCPUs (AMD EPYC, Intel Xeon).", "r²SCAN relaxation of the glass in the DFT code, 6 runs (99 atoms): 207 to 644 s each on 16 vCPUs (AMD EPYC, Intel Xeon).", "levels of the glass in the DFT code, once with HSE06 and twice with dielectric-dependent PBE0, 6 runs (99 atoms): 538 to 1,775 s each on 16 vCPUs (AMD EPYC, Intel Xeon).", "melt and quench of the insulator on the channel with PET-MAD, 10 runs (268 atoms): 843 to 1,823 s each on 16 vCPUs (AMD EPYC, Intel Xeon).", "r²SCAN relaxation of the stack in the DFT code, 10 runs (364 atoms): 290 to 634 s each on 16 vCPUs (Intel Xeon)."]}